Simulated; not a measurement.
{"formula": "Li2O", "space_group": "Pnma", "property": "point defect", "of": {"defect": "interstitial O"}, "method": {"name": "r²SCAN supercell at one k-point, searched from several starting structures in PBEsol, corrected for its size, and set against HSE06's band edges", "program": "VASP 6.6.1, with our DFT code for the band edges and the permittivity, and pydefect 0.10.1 for the correction", "known_error": "This sort of defect wasn't checked systematically, but donors' levels deeper than 0.1 eV were 0.4 eV from measured ones on average, and anion vacancies' 0.6 eV; formation energies were 0.5 eV off for Schottky and Frenkel pairs, nearly all in halides, and a like calculation of neutral oxygen vacancies was 0.8 eV off."}, "notes": ["Charges from 0 to −2 were calculated, in a supercell of 96 atoms whose images lie 9.9 Å apart. There, at one mean-value k-point, away from Γ, VASP relaxed eleven defect structures with PBEsol, and then, with r²SCAN, the best at each charge that the defect held. A relaxation stops, often at its first step in the second functional, once it is predicted to gain under 4 meV more in the first or 8 meV in the second, and that gain is counted. One that runs out of steps may have up to 50 meV left. The size correction (after Kumagai and Oba) uses a static permittivity of 11.6 to 14.8 by axis.", "Each charge's spin was chosen at a k-point that splits degenerate levels, and in PBEsol unless another came close there, so a higher one may be the true one. Only its likeliest places were calculated, so a lower one may have been missed. Only the nearest neighbours are listed, so longer bonds may be left out.", "The remaining notes are on the crystal's structure and ground state.", "The gap in r²SCAN is typically 20 to 30% too narrow, by our tests."], "caution": "Some of these results are doubtful; see the notes after them.", "values": {"stable_charges": null, "transition_levels": null, "formation_energy_with_fermi_level_at_valence_band_top_eV": null, "formation_energy_with_fermi_level_in_mid_gap_eV": null}, "structure": {"cell": {"a": 5.054, "b": 3.089, "c": 5.813}, "sites": [["Li", "4c", 0.011, 0.25, 0.159], ["Li", "4c", 0.141, 0.25, 0.5799], ["O", "4c", 0.2541, 0.25, 0.9005]], "relaxed_in": "r²SCAN", "starting_structure": "a calculated one from the Materials Cloud three-dimensional crystals database, as copied in the data set Massive Atomic Diversity"}, "ground_state": {"method": "r²SCAN", "program": "our DFT code", "energy_above_hull_meV_per_atom": 89, "magnetic_order": "none"}, "notes_on_the_results": {"notes": ["The band edges are HSE06's, by our DFT code, 7.5 eV apart. Aligned by the mean electrostatic potential, HSE06's valence-band top lies 0.83 eV below r²SCAN's, and its conduction-band bottom 0.07 eV above r²SCAN's, whose gap is 6.59 eV with the supercell's settings. Unless it is said below, a deep level stays put while those edges move, so its depth changes by that edge's shift.", "The defect's levels aren't settled, since at a charge of −1 a run didn't finish or didn't settle.", "The study goes on without counting those runs of the defect, so none of the numbers below is settled. As the Fermi level rises through the gap, the defect's charge goes from 0 to −2. (0/−2) lies 3.55 eV above the valence-band top and 3.94 eV below the conduction-band bottom. It takes more than one electron at once (negative U), and there the charge −1 lies 0.13 eV higher.", "At a charge of −2, it has 7 Li at 1.70 to 1.91 Å, and 3 Li atoms have moved 0.8 to 1.0 Å off their sites. At a charge of 0, it has 1 O at 1.49 Å and 1 Li at 1.79 Å, and one O atom has moved 0.8 Å away from it.", "Formation energy, not settled: 1.41 eV with the Fermi level in mid-gap (1.79 eV at the valence-band top and −6.08 eV at the conduction-band bottom), under the conditions of growth that favour the defect most, with a chemical potential, counted from the element at 0 K, of −1.10 eV for O, in equilibrium with O₂ gas at 1000 K and 1 bar. Under the conditions that favour it least, it costs 4.58 eV more. Where the energy is below zero, the defect would form until it had moved the Fermi level.", "At a charge of 0 the defect can capture an electron from the conduction-band bottom, which frees 3.81 eV. Its luminescence isn't settled, since the run at a charge of −1 with the atoms held didn't finish. This capture is at the level (0/−1), 3.68 eV above the valence-band top and 3.81 eV below the conduction-band bottom. That isn't among the levels above, since the state at a charge of −1 misses being stable by 0.13 eV where it comes nearest. In that state, with one unpaired electron and 84% of the atoms' spin on two O, it has 6 Li at 1.71 to 1.96 Å and 1 O at 2.04 Å, and one O atom has moved 0.7 Å away from it.", "At a charge of −1 at least one starting structure didn't settle, or rearranged the whole cell, and is left out. No run was made at a positive charge, since the search stops where PBEsol shows no level of the defect's own for more holes, so such a state isn't ruled out.", "The remaining notes are on the crystal's structure and ground state.", "The crystal lies 89 meV per atom above another structure of this formula, a measured one (COD 4121514) in space group Fm-3m."]}, "run_times": {"this_property": ["Our DFT code, r²SCAN single point (12 atoms, 108 k-points): 5 s on 4 vCPUs (AMD EPYC).", "Our DFT code, HSE06 single point (12 atoms, 72 k-points): 8 s on 16 vCPUs (AMD EPYC).", "Our DFT code, r²SCAN single point with band energies (12 atoms, 250 k-points, bands at 4 k-points): 6 s on 4 vCPUs (AMD EPYC).", "Our DFT code, r²SCAN DFPT Γ-point phonons, permittivity and Born charges with their ground state (12 atoms, 108 k-points, further k-points of its own for the field's response): 8 s on 16 vCPUs (AMD EPYC).", "pydefect, finite-size charge corrections, 6 runs: 2 to 3 s each on 4 vCPUs, summing to 14 s.", "Its runs, timed or not, include those on the perfect crystal, and any on an element, but not those behind its hull of competing phases."]}}